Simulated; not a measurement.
{"material": "amorphous Hf₆₄Si₂₂Zr₁₄ oxide", "family": "optical oxide films and glasses", "design": {"base": "Hf", "second": "Zr", "second_percent": 14, "third": "Si", "third_percent": 22, "fourth": null, "fourth_percent": 0}, "nominal_atomic_percent": {"Hf": 21.33, "O": 66.67, "Si": 7.33, "Zr": 4.67}, "method": "One cell of this glass, which learned potentials quenched from the melt and DFT then relaxed. One cell's values scatter about the glass's. Springs kept the hot anions from pairing. So fast a quench leaves more disorder than a real glass has, and the composition may really crystallise or unmix. VASP then calculated the cells in r²SCAN+rVV10 at one k-point, without spin. A cell counts as relaxed if no force is over 0.15 eV/Å. A learned potential proposes how the ions follow a strain or a field, and directions in which it slides are pinned. That can leave one cell's modulus a fifth too high. The moduli are Voigt's averages, an upper bound. Neighbours are counted within 1.32 times the cation's usual distance to its three nearest anions, and their means are over the cations. The mean bond length averages each kind of bond's median. The formation energy is from the elements' crystals and molecules, whose runs had their own cutoff and k-meshes, with no correction. The electrons' responses are plain r²SCAN's. The spectrum is of independent electrons on a finer mesh, with the empty bands raised by HSE06's shift. Tauc's line is fitted where α is 30,000 to 200,000 per cm, and no gap is given where it ends well below the cells' lowest transitions. The index is at 633 nm, from ε∞ in a finite field, with that spectrum's dispersion.", "check_against_measurements": {"summary": "Against measurements on dense films and bulk glasses of oxides and oxynitrides, this method's mean error, and its root-mean-square error in a change, were: density 1% low and 5% (45 cases); Young's modulus 18% low and 21% (29 cases); index 1% high and 3% (34 cases); dielectric constant κ 3% low and 37% (76 cases); Tauc gap 13% low and 23% (31 cases, and 1 with no value). Over amorphous materials of all sorts, they were 1% high and 2% for 50 bond lengths, and 1% high and 13% for 53 coordination numbers. No formation energy or thermal conductivity was compared.", "properties": {"density": {"bar": "met", "least_change_taken_as_resolved": "12%"}, "Young's modulus": {"bar": "missed, with an error in a change of 21% (23% among films), against a bar of 11% and 64% for predicting no change", "least_change_taken_as_resolved": "26%"}, "refractive index": {"bar": "missed, with an error in a change of 4.1% among films, against a bar of 3.5% and 19% for predicting no change", "least_change_taken_as_resolved": "7%"}, "dielectric constant κ": {"bar": "missed, with an error in a change of 37% (45% among films), against a bar of 15% and 90% for predicting no change", "least_change_taken_as_resolved": "57%"}, "Tauc gap": {"bar": "missed, with an error in a change of 23%, against a bar of 9% and 39% for predicting no change", "least_change_taken_as_resolved": "26%"}, "mean bond length": {"bar": "missed, with an error in a change of 2.7% among films, against a bar of 2% and 22% for predicting no change", "least_change_taken_as_resolved": "4%"}, "mean coordination number": {"bar": "missed, with an error in a change of 13% (15% among films), against a bar of 10% and 69% for predicting no change", "least_change_taken_as_resolved": "17%"}}}, "atoms_in_the_cell": {"Hf": 21, "O": 66, "Si": 7, "Zr": 5}, "density_g_per_cm3": 7.534, "youngs_modulus_gpa": 137.389, "mean_coordination": 5.97, "mean_bond_length_angstrom": 2.054, "formation_energy_ev_per_atom": -3.536, "static_dielectric_constant": 18.605, "refractive_index": 2.016, "tauc_gap_ev": 5.241, "bulk_modulus_gpa": 116.35, "shear_modulus_gpa": 52.712, "electronic_dielectric_constant": 3.953, "hse06_gap_between_levels_at_gamma_ev": 5.016, "failures": [], "structure_from_the_learned_potential": {"cubic_cell_side_angstrom": 10.684, "positions_angstrom": {"Hf": [[5.738, 3.863, 2.808], [3.145, 5.907, 0.56], [10.168, 2.813, 9.025], [4.806, 8.855, 0.028], [8.372, 6.509, 3.573], [2.719, 5.887, 4.784], [8.612, 2.783, 1.184], [0.327, 0.235, 1.21], [2.695, 9.003, 5.618], [3.277, 3.41, 8.443], [0.163, 4.25, 4.052], [3.999, 0.199, 2.395], [7.119, 9.943, 1.986], [3.8, 6.889, 7.977], [5.404, 7.264, 3.545], [8.89, 8.357, 10.477], [6.676, 2.155, 7.439], [10.096, 9.853, 4.257], [5.848, 1.864, 10.515], [2.746, 3.065, 1.863], [10.608, 5.406, 0.889]], "O": [[2.107, 7.327, 7.051], [5.104, 6.72, 0.161], [7.28, 4.249, 6.97], [9.788, 6.97, 7.18], [7.484, 8.247, 6.952], [2.097, 4.414, 3.392], [8.422, 2.321, 5.995], [5.283, 8.798, 2.112], [7.587, 6.906, 9.279], [0.293, 9.186, 2.643], [9.245, 7.962, 4.824], [9.107, 9.77, 1.143], [9.303, 9.397, 8.87], [0.648, 2.562, 5.049], [7.622, 2.997, 2.977], [3.568, 6.84, 2.606], [3.554, 5.178, 6.586], [10.241, 5.974, 2.941], [0.994, 5.253, 5.659], [9.311, 4.129, 10.436], [8.408, 10.674, 3.703], [4.163, 4.537, 1.547], [3.851, 9.947, 6.915], [9.764, 9.624, 6.455], [8.721, 6.59, 0.976], [0.811, 9.469, 10.566], [4.194, 7.553, 5.266], [5.835, 0.292, 3.324], [9.01, 4.755, 4.925], [1.735, 4.347, 0.624], [1.639, 7.626, 4.447], [7.529, 2.224, 9.229], [2.913, 1.58, 7.733], [4.068, 2.806, 10.119], [5.857, 3.119, 4.757], [2.134, 1.192, 1.227], [6.971, 8.814, 0.185], [3.213, 9.618, 3.781], [2.759, 1.633, 3.643], [3.094, 9.361, 1.19], [6.619, 5.773, 2.377], [6.442, 0.691, 6.154], [0.18, 0.91, 3.183], [6.799, 6.281, 4.882], [6.708, 3.79, 0.625], [5.346, 8.359, 8.675], [4.647, 5.2, 4.108], [9.764, 4.142, 7.447], [1.178, 9.571, 8.079], [5.363, 0.888, 8.634], [3.287, 5.425, 9.2], [4.691, 2.228, 2.011], [0.086, 6.274, 9.632], [2.9, 7.9, 9.671], [10.106, 1.659, 0.14], [5.732, 6.292, 7.503], [10.242, 3.59, 2.155], [5.052, 3.331, 7.448], [1.206, 3.735, 8.619], [3.296, 10.286, 9.447], [7.426, 1.161, 1.071], [1.203, 10.587, 5.212], [10.295, 1.084, 8.045], [1.423, 6.84, 1.141], [7.385, 8.16, 3.092], [5.218, 0.091, 0.611]], "Si": [[3.893, 0.367, 8.091], [1.324, 1.316, 4.328], [1.99, 9.276, 9.495], [9.005, 8.115, 6.436], [6.631, 7.506, 8.106], [10.337, 10.185, 7.935], [8.68, 3.908, 6.263]], "Zr": [[7.093, 1.411, 4.474], [6.91, 5.807, 0.312], [2.048, 8.211, 2.494], [5.556, 4.84, 5.956], [0.56, 5.778, 7.764]]}}, "structure_relaxed_by_dft": {"cubic_cell_side_angstrom": 10.635, "positions_angstrom": {"Hf": [[5.678, 3.852, 2.832], [3.141, 5.875, 0.585], [9.938, 2.764, 8.968], [4.811, 8.776, 0.023], [8.339, 6.478, 3.504], [2.695, 5.848, 4.8], [8.548, 2.777, 1.175], [0.307, 0.21, 1.187], [2.643, 8.961, 5.662], [3.182, 3.418, 8.404], [0.179, 4.239, 4.038], [3.969, 0.132, 2.399], [7.111, 9.872, 1.921], [3.804, 6.852, 7.942], [5.375, 7.242, 3.565], [8.967, 8.232, 10.363], [6.688, 2.163, 7.432], [10.062, 9.828, 4.231], [5.662, 1.878, 10.6], [2.725, 3.007, 1.762], [10.541, 5.41, 0.915]], "O": [[2.093, 7.265, 7.035], [5.083, 6.647, 0.139], [7.247, 4.225, 6.904], [9.725, 6.934, 7.104], [7.445, 8.246, 6.89], [2.092, 4.391, 3.371], [8.411, 2.317, 5.927], [5.248, 8.744, 2.103], [7.605, 6.864, 9.215], [0.283, 9.149, 2.612], [9.202, 7.939, 4.752], [9.082, 9.692, 1.076], [9.268, 9.368, 8.793], [0.66, 2.56, 5.048], [7.537, 2.959, 2.956], [3.553, 6.79, 2.61], [3.523, 5.111, 6.596], [10.268, 5.993, 2.938], [0.973, 5.233, 5.673], [9.211, 4.186, 10.428], [8.392, 0.002, 3.629], [4.141, 4.488, 1.566], [3.892, 9.879, 6.907], [9.741, 9.589, 6.391], [8.652, 6.563, 1.085], [0.796, 9.431, 10.46], [4.155, 7.49, 5.3], [5.82, 0.275, 3.286], [8.963, 4.754, 4.857], [1.695, 4.345, 0.628], [1.609, 7.596, 4.469], [7.864, 2.277, 9.021], [2.953, 1.585, 7.651], [3.841, 2.768, 10.159], [5.789, 3.064, 4.771], [2.137, 1.115, 1.207], [6.964, 8.698, 0.183], [3.2, 9.534, 3.799], [2.769, 1.631, 3.597], [3.063, 9.267, 1.179], [6.552, 5.723, 2.358], [6.428, 0.679, 6.168], [0.2, 0.927, 3.157], [6.771, 6.235, 4.847], [6.634, 3.74, 0.572], [5.349, 8.329, 8.636], [4.615, 5.168, 4.116], [9.697, 4.172, 7.401], [1.225, 9.498, 7.983], [5.378, 0.949, 8.677], [3.261, 5.405, 9.183], [4.695, 2.175, 1.941], [10.522, 6.471, 9.648], [2.919, 7.869, 9.609], [10.055, 1.686, 0.166], [5.733, 6.258, 7.479], [10.151, 3.598, 2.172], [5.067, 3.368, 7.573], [1.133, 3.802, 8.589], [3.307, 10.263, 9.411], [7.367, 1.157, 0.976], [1.225, 10.549, 5.192], [10.37, 1.08, 7.999], [1.423, 6.83, 1.098], [7.319, 8.132, 3.102], [5.185, 0.053, 0.629]], "Si": [[3.93, 0.379, 8.059], [1.343, 1.327, 4.311], [2.012, 9.239, 9.433], [8.962, 8.086, 6.36], [6.63, 7.484, 8.059], [10.331, 10.137, 7.871], [8.651, 3.909, 6.196]], "Zr": [[7.051, 1.371, 4.459], [6.905, 5.77, 0.294], [2.02, 8.142, 2.515], [5.52, 4.8, 5.961], [0.523, 5.752, 7.774]]}}, "run_times": ["melt and quench on the learned potential PET-MAD-S 1.6 (with VASP's single points, to correct its pressure), 6 runs (99 to 102 atoms): 3,001 to 7,332 s each on 4 vCPUs (AMD EPYC, Intel Xeon).", "r²SCAN+rVV10 relaxation in VASP, 6 runs (99 to 102 atoms): 264 to 947 s each on 16 vCPUs (AMD EPYC, Intel Xeon).", "r²SCAN response to a field in VASP, 4 runs (99 to 102 atoms): 1,048 to 2,249 s each on 16 vCPUs (AMD EPYC, Intel Xeon).", "r²SCAN+rVV10 force constants in VASP, 4 runs (99 to 102 atoms): 539 to 825 s each on 16 vCPUs (AMD EPYC, Intel Xeon).", "r²SCAN+rVV10 elastic constants in VASP, 5 runs (99 to 102 atoms): 759 to 1,982 s each on 16 vCPUs (AMD EPYC, Intel Xeon).", "HSE06 levels in VASP, 4 runs (99 to 102 atoms): 199 to 302 s each on 16 vCPUs (AMD EPYC, Intel Xeon).", "r²SCAN optical spectrum in VASP, 4 runs (99 to 102 atoms): 455 to 639 s each on 16 vCPUs (AMD EPYC, Intel Xeon).", "r²SCAN+rVV10 elastic constants in VASP, with no result: 969 s on 16 vCPUs (AMD EPYC)."]}